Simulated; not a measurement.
{"formula": "MgWO4", "space_group": "P2/c", "property": "the elastic constants, and the bulk, shear and Young's moduli", "method": {"name": "small strains, starting from the crystal as relaxed in MS2", "program": "VASP 6.6.1", "run_in": "MS2", "as_run": ["VASP strained the relaxed crystal, in MS2."], "in_general": "The cell is strained slightly along each independent direction, its atoms are relaxed, and the elastic constants are read from the stresses, in the ground state's own method and magnetic order. The moduli are Hill's means for a dense polycrystal at 0 K. They say how a perfect crystal gives at first, and nothing of when it yields or breaks. Our DFT code, VASP or ABINIT gives the forces and stresses, and our own scripts fit the constants to them. Outside our DFT code they also relax the atoms, and they correct VASP's stress for its cutoff."}, "notes": ["VASP strained the relaxed crystal, in MS2."], "structure": {"cell": {"a": 4.681, "b": 5.675, "c": 4.916, "beta": 90.6}, "sites": [["Mg", "2e", 0, 0.1708, 0.25], ["W", "2f", 0.5, 0.6815, 0.25], ["O", "4g", 0.2422, 0.1227, 0.5997], ["O", "4g", 0.2838, 0.3929, 0.0643]], "relaxed_in": "MS2", "starting_structure": "a measured one from the Crystallography Open Database"}, "values": {"bulk_modulus_in_GPa": 150, "shear_modulus_in_GPa": 68, "Young's_modulus_in_GPa": 177}, "notes_on_the_results": {"notes": ["Elastic constants in GPa (atoms relaxed under strains of about 1%, x along a and y in the plane of a and b): C₁₁ = 228, C₁₂ = 103, C₁₃ = 104, C₂₂ = 229, C₂₃ = 95.2, C₃₃ = 295, C₄₄ = 77.0, C₅₅ = 90.7, C₆₆ = 46.2, C₁₅ = 11.9, C₂₅ = −3.9, C₃₅ = 26.5, C₄₆ = −21.8.", "A polycrystal, by Hill's mean: bulk modulus 150 GPa, shear modulus 67.9 GPa, Young's modulus 177 GPa, Poisson's ratio 0.30."]}, "run_times": {"this_calculation": ["The learned potential PET-OMat, finite-difference Hessian to precondition DFT's relaxation, 9 runs (12 atoms): 8 to 11 s each on 4 vCPUs (AMD EPYC), summing to 89 s.", "VASP, MS2 relaxation in a fixed cell for the elastic constants, 9 runs (12 atoms, 150 k-points): from 2.1 min (2 steps) to 7.0 min (6 steps) on 16 vCPUs, summing to 42 min.", "Together these used 11 vCPU-hours."]}}